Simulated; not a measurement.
{"material": "amorphous In₂O₃", "defect": "Fe in place of In", "method": "These results are calculated by density functional theory, in the hybrid HSE06 unless a key names another functional. The film is modelled by 6 periodic cells, with no surface, which were chosen from 8 for a low energy and a wide gap. First the learned potential PET-MAD-S 1.6 quenched them from the melt at about 60 K/ps, with springs to keep hot anions from pairing. r²SCAN then aged each by keeping whichever of over 100 local disturbances lowered it, and r²SCAN+rVV10 relaxed it to zero stress. Plain r²SCAN then relaxed its atoms once more. Each site is a random In atom of a cell. The film only relaxes about the defect, and isn't melted or annealed with it, so an impurity that was there during growth may be bonded otherwise. Our plane-wave PAW DFT code relaxed each charge at fixed volume and spin, first in r²SCAN (500 eV) from distorted starts and from the neighbouring charges' structures, and then in HSE06 (450 eV) from the best of those, at the k-point (¼, ¼, ¼), with Γ too for the band edges. Spin–orbit coupling and zero-point motion are left out. Charged cells have Kumagai and Oba's correction, and vertical levels that of Gake et al., both in our own code, with the film's dielectric constants from perturbation theory in r²SCAN, at Γ in one to three of its cells.", "known_error": "In our tests, mostly on vacancies, H and main-group guests in oxides and nitrides, a site's thermodynamic level in HSE06 moved by 0.05 eV in VASP at the same structures (root mean square), by 0.2 in a cell four times as large, and by 0.2 with 60% more starts, which moved a mean of six sites by 0.1. Most hardly moved, and a few by 1 eV or more. Those starts moved HSE06's vertical levels by 0.4 eV, and formation energies in both HSE06 and r²SCAN by 0.2, apart from two sites in Si₃N₄. Where we compared them, HSE06's gaps of such cells lay from about 1.5 eV under measured ones (SiO₂ and AlN) to about 1 over (Nb₂O₅), so whether a level near an edge is in a real film's gap isn't settled.", "check_against_measurements": "In HSE06, eleven vertical levels in amorphous oxides were 0.9 eV from measured absorption, photoemission and detrapping energies (root mean square), which misses our bar of 0.6, though an absorption also has the attraction that these leave out. The error in a change was 1.2 eV, against 2.1 for predicting none. HSE06's thermodynamic levels in two silicate glasses failed against redox potentials in melts: under 80% of pairs were in order, and changes were worse than predicting none. A melt compensates each charge and these cells don't, and the errors follow the defect's charge, by about 1 eV for each unit.", "definitions": "A level is the Fermi level at which two relaxed charges are equal in energy, whatever barrier lies between them. A vertical level keeps the atoms of its first charge, and has no attraction between electron and hole. Each method's edges are its own highest filled and lowest empty levels of the same cell with nothing added. They can be tail states, and they and the film's own traps can lie on the miscoordinated atoms that a fast quench leaves. U is the level at which a charge gains an electron less that at which it loses one. It is given only at sites where every carrier is on or beside the defect, and the spin on the Fe changes in both steps with no bond between anions made or broken, so its mean needn't be the difference of the mean levels. A carrier counts as spread if under about half of it lies in a sphere of 15 atoms' volume. So small a cell can't hold a shallow, hydrogen-like state. A state with no unpaired electron is spin-restricted. Each method has its own state of each charge, which is the lowest that it found, except that one with a spread carrier has to be 0.7 eV lower to count, and one with a carrier trapped elsewhere 0.5 eV. Charges that weren't tried can be lower, as the film itself can trap further carriers. A bond is any contact within 0.45 Å of the covalent radii's sum that no third atom bridges at over 80°. Formation energies have the Fermi level at the method's own valence edge, and exchange atoms with bcc Fe and tetragonal In. They leave out what the glass itself gained, where undoing the defect shows a gain. If the Fe held all the change, its formal valence would be the charge plus 3. An atom's spin or share is that in its Voronoi cell.", "charges_tried": ["+1", "0", "−1", "−2"], "site": "6 of 6", "place_angstrom": [1.87, 10.05, 2.02], "bonds_of_the_In_that_was_there_in_r2scan": "O at 2.06, O at 2.07, O at 2.09, O at 2.32, O at 2.38 Å", "the_host_cells_atoms_by_number_of_bonds_in_r2scan": {"In": {"4": 2, "5": 14, "6": 26}, "O": {"3": 18, "4": 45}}, "structure_before_relaxing_made_from_the_r2scan_host": {"lattice_angstrom": [[11.259, -0.035, -0.654], [-0.027, 11.028, 0.091], [-0.638, 0.089, 11.024]], "positions_angstrom": {"In1": [0.72, 10.88, 9.2], "In2": [7.15, 8.45, 10.65], "In3": [4.49, 6.58, 10.65], "In4": [0.12, 1.04, 3.7], "In5": [6.17, 4.48, 4.5], "In6": [6.63, -0.08, 4.91], "In7": [7.61, 6.42, 7.94], "In8": [10.41, 7.83, 2.29], "In9": [1.18, 4.99, 9.66], "In10": [8.27, 10.17, 2.39], "In11": [10.81, 8.02, 9.07], "In12": [3.63, 9.6, 10.62], "In13": [7.71, 7.74, 4.87], "In14": [8.23, 2.53, 2.06], "In15": [1.79, 7.67, 4.61], "In16": [1.99, 6.27, 1.59], "In17": [2.97, 4.67, 5.1], "In18": [6.49, 0.82, 10.46], "In19": [0.87, 2.53, 6.79], "In20": [9.32, 2.75, 8.66], "In21": [5.06, 8.12, 2.64], "In22": [4.71, 7.29, 5.83], "In23": [-0.7, 5.95, 6.53], "In24": [1.62, 2.41, 0.79], "In25": [3.01, 10.61, 6.04], "In26": [4.08, 4.63, 8.11], "In27": [4.63, 3.55, 1.15], "In28": [5.5, 9.62, 8.06], "In29": [9.04, 2.07, 5.19], "In30": [2.17, 7.76, 7.84], "In31": [10.31, 10.77, -0.1], "In32": [6.56, 4.09, 10.12], "In33": [7.63, 5.96, 1.83], "In34": [10.71, 9.65, 5.24], "In35": [3.25, 1.99, 3.69], "In36": [8.71, 10.1, 7.73], "In37": [10.16, 5.12, -0.29], "In38": [6.27, 1.98, 7.12], "In39": [0.11, 4.35, 3.65], "In40": [3.28, 1.84, 8.97], "In41": [5.28, 0.47, 1.94], "O42": [10.8, 5.76, 1.65], "O43": [1.98, 3.65, 8.28], "O44": [2.46, 2.71, 5.44], "O45": [6.4, 7.57, 1.16], "O46": [0.03, 9.66, 11.04], "O47": [4.36, 3.42, 9.99], "O48": [8.71, 8.06, 8.79], "O49": [2.01, 0.73, 7.52], "O50": [0.33, 6.61, 8.25], "O51": [1.97, 5.71, 3.6], "O52": [1.72, 1.25, 10.27], "O53": [8.78, 3.69, 0.42], "O54": [10.75, 9.52, 7.48], "O55": [9.86, 0.67, 8.89], "O56": [3.73, 7.26, 1.06], "O57": [8.85, 0.79, 0.81], "O58": [7.88, 0.71, 6.55], "O59": [6.47, 7.98, 6.83], "O60": [3.58, 1.78, 1.6], "O61": [7.17, 2.28, 9.05], "O62": [5.83, 5.66, 8.89], "O63": [2.01, 9.12, 9.42], "O64": [6.0, 6.63, 4.13], "O65": [10.35, 10.03, 3.13], "O66": [0.6, 0.63, 1.64], "O67": [1.29, 2.82, 2.88], "O68": [7.2, 10.22, 9.25], "O69": [0.07, 6.41, 10.91], "O70": [4.99, 0.82, 3.92], "O71": [8.54, 7.45, 2.99], "O72": [7.96, 0.91, 3.56], "O73": [4.39, 3.87, 3.46], "O74": [1.46, 9.16, 6.14], "O75": [-1.11, 3.02, 7.43], "O76": [10.92, 0.86, 5.14], "O77": [4.58, 0.19, 9.49], "O78": [11.7, 4.45, 5.03], "O79": [3.84, 8.84, 7.1], "O80": [8.66, 9.43, 5.66], "O81": [3.89, 9.91, 1.58], "O82": [-0.4, 3.61, 10.58], "O83": [6.63, 9.36, 3.66], "O84": [3.76, 8.4, 4.26], "O85": [5.19, 0.07, 6.49], "O86": [10.0, 2.68, 3.29], "O87": [10.95, 7.44, 4.43], "O88": [6.58, 10.27, 0.96], "O89": [7.65, 4.31, 3.07], "O90": [8.5, 6.41, -0.04], "O91": [9.36, 9.09, 0.81], "O92": [2.63, 6.5, 6.2], "O93": [7.21, 3.11, 5.65], "O94": [1.22, 8.18, 2.58], "O95": [2.67, 4.4, 0.62], "O96": [8.54, 6.17, 6.06], "O97": [4.43, 2.69, 7.41], "O98": [2.13, 0.1, 3.97], "O99": [5.13, 8.39, 9.74], "O100": [6.36, 2.08, 1.05], "O101": [3.0, 6.17, 9.16], "O102": [8.54, 4.75, 8.85], "O103": [4.83, 5.14, 6.11], "O104": [6.05, 4.98, 0.72], "Fe105": [1.87, 10.05, 2.02]}}, "gap_in_hse06_ev": 1.91, "gap_in_r2scan_ev": 0.88, "levels": [{"charges": "+1/0", "above_valence_edge_in_hse06_ev": 0.84, "below_conduction_edge_in_hse06_ev": 1.07, "above_valence_edge_in_r2scan_ev": 0.08, "notes_on_hse06": ["Here a carrier lies mainly on the film's atoms beyond the defect's first neighbours at charge +1, in a trap that the film has anyway or that the defect made."]}, {"charges": "0/−1", "above_valence_edge_in_hse06_ev": 2.26, "below_conduction_edge_in_hse06_ev": -0.34, "above_valence_edge_in_r2scan_ev": 1.8, "notes_on_hse06": ["Here it lies above the conduction edge, so charge −1 is at best metastable."]}, {"charges": "−1/−2", "above_valence_edge_in_hse06_ev": null, "below_conduction_edge_in_hse06_ev": null, "notes_on_hse06": ["Here there is no value, as a carrier is spread over the cell at charge −2."]}], "vertical_levels": [{"from_charge": "−1", "to_charge": "0", "above_valence_edge_in_hse06_ev": 1.25, "below_conduction_edge_in_hse06_ev": 0.66}], "states_in_hse06": [{"charge": "+1", "unpaired_electrons": 6, "carriers": "some trapped elsewhere in the film", "lowest_of_the_charges_tried_at_fermi_levels": "below 0.84 eV", "formation_energy_in_r2scan_ev": 0.69, "correction_included_in_hse06_ev": 0.06, "bonds_of_the_added_Fe": "O at 1.88, O at 1.89, O at 1.93, O at 1.94 Å", "atoms_with_most_spin": [{"atom": "Fe105", "spin": 4.25}, {"atom": "O47", "spin": 0.57, "from_the_added_atom_angstrom": 6.2, "bonds": "In at 2.17, In at 2.23, In at 2.27 Å"}, {"atom": "O97", "spin": 0.42, "from_the_added_atom_angstrom": 7.1, "bonds": "In at 2.02, In at 2.11, In at 2.12 Å"}, {"atom": "O81", "spin": 0.17, "from_the_added_atom_angstrom": 1.9, "bonds": "Fe at 1.88, In at 2.05, In at 2.15 Å"}], "other_minima": [{"uncorrected_energy_over_this_in_hse06_ev": 0.0, "unpaired_electrons": 4}, {"uncorrected_energy_over_this_in_hse06_ev": 0.11, "unpaired_electrons": 6}], "unpaired_electrons_tried_in_either_method": [0, 2, 4, 6], "starts": {"HSE06": 4, "r²SCAN": 25}, "largest_force_ev_per_angstrom": 0.022, "relaxed_positions_of_atoms_that_moved_over_0.15_angstrom": {"In27": [4.67, 3.62, 1.41], "In33": [7.68, 5.81, 1.73], "In41": [5.08, 0.44, 1.87], "O44": [2.58, 2.84, 5.55], "O47": [4.53, 3.34, 9.76], "O53": [8.71, 3.83, 0.54], "O66": [0.67, 0.46, 1.66], "O71": [8.61, 7.16, 3.02], "O81": [3.54, 10.04, 1.42], "O89": [7.42, 4.22, 3.0], "O97": [4.53, 2.7, 7.61], "O98": [2.13, 0.25, 4.24], "O104": [5.99, 4.9, 0.56], "Fe105": [1.68, 9.87, 1.57]}}, {"charge": "0", "unpaired_electrons": 5, "carriers": "on or beside the defect", "lowest_of_the_charges_tried_at_fermi_levels": "above 0.84 eV", "formation_energy_in_r2scan_ev": 0.78, "bonds_of_the_added_Fe": "O at 1.90, O at 1.91, O at 1.93, O at 1.96 Å", "atoms_with_most_spin": [{"atom": "Fe105", "spin": 4.25}, {"atom": "O94", "spin": 0.17, "from_the_added_atom_angstrom": 1.9, "bonds": "Fe at 1.91, In at 2.17, In at 2.18, In at 2.40 Å"}, {"atom": "O98", "spin": 0.17, "from_the_added_atom_angstrom": 2.0, "bonds": "Fe at 1.96, In at 2.23, In at 2.26, In at 2.35 Å"}, {"atom": "O66", "spin": 0.16, "from_the_added_atom_angstrom": 1.9, "bonds": "Fe at 1.93, In at 2.12, In at 2.18, In at 2.32 Å"}], "unpaired_electrons_tried_in_either_method": [1, 3, 5], "starts": {"HSE06": 1, "r²SCAN": 15}, "largest_force_ev_per_angstrom": 0.014, "relaxed_positions_of_atoms_that_moved_over_0.15_angstrom": {"O46": [-0.1, 9.58, 10.85], "O66": [0.79, 0.41, 1.7], "O71": [8.61, 7.31, 3.04], "O81": [3.76, 9.99, 1.65], "O94": [1.25, 8.38, 2.6], "Fe105": [2.03, 10.12, 2.42]}}, {"charge": "−1", "unpaired_electrons": 4, "carriers": "on or beside the defect", "formation_energy_in_r2scan_ev": 2.57, "correction_included_in_hse06_ev": 0.17, "bonds_of_the_added_Fe": "O at 1.98, O at 2.04, O at 2.04, O at 2.12 Å", "atoms_with_most_spin": [{"atom": "Fe105", "spin": 3.72}], "unpaired_electrons_tried_in_either_method": [0, 2, 4], "starts": {"HSE06": 1, "r²SCAN": 15}, "largest_force_ev_per_angstrom": 0.015, "relaxed_positions_of_atoms_that_moved_over_0.15_angstrom": {"O44": [2.47, 2.88, 5.46], "O66": [0.71, 0.5, 1.64], "O78": [11.53, 4.44, 5.02], "O98": [2.2, 0.26, 4.25], "Fe105": [1.82, 9.85, 1.63]}}, {"charge": "−2", "unpaired_electrons": 5, "carriers": "some spread over the cell", "bonds_of_the_added_Fe": "O at 1.98, O at 2.04, O at 2.04, O at 2.11 Å", "atoms_with_most_spin": [{"atom": "Fe105", "spin": 3.73}], "other_minima": [{"uncorrected_energy_over_this_in_hse06_ev": 0.01, "unpaired_electrons": 3}], "unpaired_electrons_tried_in_either_method": [1, 3, 5], "starts": {"HSE06": 4, "r²SCAN": 13}, "largest_force_ev_per_angstrom": 0.013, "relaxed_positions_of_atoms_that_moved_over_0.15_angstrom": {"O44": [2.48, 2.87, 5.46], "O66": [0.7, 0.5, 1.64], "O98": [2.2, 0.25, 4.24], "Fe105": [1.82, 9.85, 1.62]}}]}